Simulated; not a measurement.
{"formula": "SrMoO4", "space_group": "I4_1/a", "property": "sound speeds, the Debye temperature, and rough estimates of the thermal conductivity", "method": {"name": "Christoffel's equation for sound, starting from the crystal as relaxed in vdW-DF3-opt2", "program": "VASP 6.6.1", "run_in": "vdW-DF3-opt2", "by_quantity": ["Debye temperature, longitudinal speed of sound, transverse speed of sound: vdW-DF3-opt2, from the elastic constants"], "in_general": "The elastic constants, from strained cells in the ground state's own method, give the speeds and the Debye temperature. Cahill's model gives the conductivity of a glass, and Slack's formula a rough one for the crystal, with no scattering calculated and the anharmonicity guessed from Poisson's ratio. In our test on 51 measured crystals, with r²SCAN's elastic constants, Slack's was typically off by a factor of 2.6, either way. The ground state's own program gives the stresses. Our own scripts fit the elastic constants to them, and apply the published formulas."}, "structure": {"origin_choice": 2, "cell": {"a": 5.4, "c": 11.97}, "sites": [["Sr", "4a", 0, 0.25, 0.125], ["Mo", "4b", 0, 0.25, 0.625], ["O", "16f", 0.1395, 0.0123, 0.7071]], "relaxed_in": "vdW-DF3-opt2", "starting_structure": "a measured one from the Crystallography Open Database"}, "values": {"longitudinal_sound_speed_of_a_polycrystal_in_km/s": 5.04, "shear_sound_speed_of_a_polycrystal_in_km/s": 2.73, "Debye_mean_of_the_sound_speeds_in_km/s": 3.03, "highest_sound_speed_in_any_direction_in_km/s": 5.56, "lowest_sound_speed_in_any_direction_in_km/s": 2.19, "acoustic_impedance_of_a_polycrystal_in_MRayl": 23.7, "Debye_temperature_from_the_elastic_constants_in_K": 370, "least_lattice_thermal_conductivity_at_300_K_by_Cahill's_model_in_W/(m_K)": 0.88, "lattice_thermal_conductivity_at_300_K_by_Slack's_formula_in_W/(m_K)": 3.4}, "notes_on_the_results": {"notes": ["Sound, from the elastic constants by VASP's vdW-DF3-opt2: in a polycrystal 5.04 km/s lengthwise and 2.73 in shear, from a bulk modulus of 72.8 GPa, a shear modulus of 35.1 GPa and a density of 4.71 g/cm³. Its acoustic impedance is 23.7 MRayl.", "The three waves' speeds in km/s are 5.14, 3.05 and 2.74 along a; 4.75, 2.74 and 2.74 along c. Over all directions they range from 2.19 to 5.56.", "Debye temperature: 370 K, from a mean speed of 3.03 km/s, which is over the single crystal's directions and weights the slowest waves most.", "Cahill's model gives 0.88 W/(m K) at 300 K for the conductivity that its lattice would have as a glass, which is roughly the least that it could have.", "Slack's formula gives 3.4 W/(m K) at 300 K, for 12 atoms in the primitive cell and a Grüneisen parameter of 1.72, which is only guessed from Poisson's ratio, 0.29. No scattering of phonons was calculated."]}, "run_times": {"this_calculation": ["The learned potential PET-OMat, finite-difference Hessian to precondition DFT's relaxation, 5 runs (12 atoms): 9 to 11 s each on 4 vCPUs (AMD EPYC), summing to 50 s.", "VASP, vdW-DF3-opt2 relaxation in a fixed cell for the elastic constants, 5 runs (12 atoms, 128 k-points): from 3.0 min (2 steps) to 10 min (4 steps) on 16 vCPUs, summing to 32 min.", "Together these used 8.6 vCPU-hours."]}}